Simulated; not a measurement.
{"formula": "Cu6NbVTe8", "space_group": "P-42m", "property": "self-trapping of a carrier as a small polaron", "of": {"carrier": "hole"}, "method": {"name": "r²SCAN+rVV10 supercell at one k-point, searched from several distortions in PBEsol, with the carrier's self-interaction avoided by taking its energy from an orbital of the distorted, neutral cell and its forces from a run with a twentieth of it", "program": "VASP 6.6.1, with our DFT code for the permittivities", "known_error": "In 34 cases in oxides and halides, of which only three were free holes, it agreed with measurement on whether a carrier traps itself."}, "notes": ["A starting distortion around a single atom was calculated for Cu and Te, and for no other element. A lower state may have been missed, since the starting structures covered two of the three sites of Cu.", "Only a few of the crystal's bonds and sites were distorted, so a trap elsewhere isn't ruled out.", "The values leave out spin–orbit coupling.", "The remaining notes are on the crystal's structure and ground state.", "r²SCAN+rVV10 puts Cu's and Ag's filled d levels too high, so such a compound's gap is typically 0.6 to 1.1 eV too narrow, and can close."], "values": {"trapping_energy_eV": 0.0}, "structure": {"cell": {"a": 5.877, "c": 11.739}, "sites": [["Cu", "2e", 0.5, 0, 0], ["Cu", "2f", 0.5, 0, 0.5], ["Cu", "2g", 0, 0, 0.2506], ["Nb", "1a", 0, 0, 0], ["V", "1c", 0, 0, 0.5], ["Te", "4n", 0.252, 0.252, 0.3745], ["Te", "4n", 0.2606, 0.2606, 0.8691]], "relaxed_in": "r²SCAN+rVV10", "starting_structure": "a guess, made by putting other elements into another crystal's structure, and relaxing or resizing it with learned potentials"}, "ground_state": {"method": "r²SCAN+rVV10", "program": "our DFT code", "energy_above_hull_meV_per_atom": 0, "magnetic_order": "none"}, "notes_on_the_results": {"notes": ["The supercell has 64 atoms, and its images lie 11.8 Å apart. In that cell, at one mean-value k-point, away from Γ, VASP relaxed seven starting distortions with PBEsol, in which none bound the hole, and then the likeliest of them with r²SCAN+rVV10. In r²SCAN+rVV10, at that k-point, the undistorted cell's highest filled orbital is 51% on Cu and 48% on Te, counting only what lies within spheres about the atoms.", "No self-trapped hole was found. From the likeliest starting structure it spread too far to count as localised in both functionals, even when the forces that it exerts on the atoms were artificially increased. So the trapping energy is given as 0. A large polaron, wider than the cell, isn't ruled out."]}, "run_times": {"this_property": ["Our DFT code, r²SCAN single point, 2 runs (16 atoms): 22 s (32 k-points) and 39 s (100 k-points) on 4 vCPUs (AMD EPYC).", "Our DFT code, r²SCAN single point with band energies (16 atoms, 64 k-points, bands at 59 k-points): 23 s on 16 vCPUs (AMD EPYC).", "Our DFT code, r²SCAN single point with band energies (16 atoms, 64 k-points, bands at 13 k-points): 32 s on 4 vCPUs (AMD EPYC).", "Our DFT code, r²SCAN DFPT Γ-point phonons, permittivity and Born charges with their ground state (16 atoms, 64 k-points, further k-points of its own for the field's response): 2.1 min on 16 vCPUs (AMD EPYC)."]}}